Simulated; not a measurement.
{"formula": "HfTi7N8", "space_group": "Fm-3m", "property": "Bader charges", "method": {"name": "r²SCAN, with Bader's analysis of the density", "program": "our DFT code", "known_error": "In our tests on over 100 crystals, our DFT code's and VASP's mean charges of an element differed by 0.01 e in the median, and by about 0.3 e at most, in perchlorates, where our DFT code's match a calculation with all the electrons."}, "notes": ["Sites are numbered by element in the order of the structure's list, and are given only where an element's atoms differ by 0.05 e or more.", "A Bader charge is not an oxidation state: in a salt it's usually smaller, and in an alloy it also counts how the atoms share the space.", "Our own script averages the atoms' charges, and gives any maximum of the density on a bond between two like atoms of a non-metal or metalloid to those atoms.", "Electrons between the atoms, as in an electride, count as an atom's unless the density has a maximum there.", "The values leave out spin–orbit coupling."], "values": {"mean_charges_e": {"Hf": 2.15, "Ti": 1.82, "N": -1.86}, "charges_of_unlike_sites_e": {"Ti1": 1.87, "Ti2": 1.81}, "mean_basin_volumes_Å3": {"Hf": 10.1, "Ti": 7.8, "N": 11.4}}, "structure": {"cell": {"a": 8.554}, "sites": [["Hf", "4a", 0, 0, 0], ["Ti", "4b", 0.5, 0.5, 0.5], ["Ti", "24d", 0, 0.25, 0.25], ["N", "8c", 0.25, 0.25, 0.25], ["N", "24e", 0.254, 0, 0]], "relaxed_in": "r²SCAN", "starting_structure": "an ordered model of a disordered alloy, made by putting other elements into a structure from the Materials Project or the Crystallography Open Database and relaxing it with the learned potential PET-OMat"}, "ground_state": {"method": "r²SCAN", "program": "our DFT code", "energy_above_hull_meV_per_atom": 19, "magnetic_order": "none"}, "run_times": {"this_property": ["Our DFT code, r²SCAN single point with Bader charges (16 atoms, 11×11×11 k-mesh): 28 s on 4 vCPUs (AMD EPYC)."]}}